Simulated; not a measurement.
{"formula": "Cu6SnO8", "space_group": "Fm-3m", "property": "Raman spectrum", "method": {"name": "harmonic modes at Γ, from force constants by displacements in r²SCAN", "program": "The DFT code, with our own scripts for the modes and their symmetries", "known_error": "In our tests on 11 magnets with a gap, ten of them with a U, half of 62 measured Raman lines were met within 1.2%, and nine in ten within 3.8%."}, "notes": ["Only a few kinds of bond are examined in naming a mode's motion, so it may also stretch others.", "The magnetic order has less symmetry than the atoms, and the modes are averaged over its domains, so any splitting that it causes is left out.", "Scattering by magnons is left out.", "The values leave out spin–orbit coupling.", "The remaining notes are on the crystal's structure and ground state.", "r²SCAN can choose the wrong magnetic order, or give one to a crystal that really has none."], "caution": "The crystal's structure or ground state is in some doubt; see the notes after the results.", "values": {"lines_allowed_by_symmetry": 4, "strongest_line_cm-1": null, "strongest_line_percent_of_area": null, "strongest_line_efficiency_1e-9_per_cm_per_sr": null, "total_efficiency_1e-9_per_cm_per_sr": null, "lines": [{"frequency_cm-1": 372, "symmetry": "T2g", "kinetic_energy_and_motion": "O 100%"}, {"frequency_cm-1": 515, "symmetry": "T2g", "kinetic_energy_and_motion": "O 100%; stretches Cu–O"}, {"frequency_cm-1": 556, "symmetry": "A1g", "kinetic_energy_and_motion": "O 100%"}, {"frequency_cm-1": 582, "symmetry": "Eg", "kinetic_energy_and_motion": "O 100%; stretches Cu–O"}], "optical_modes_by_where_symmetry_allows_them": {"Raman": "A1g + Eg + 2T2g", "infrared": "5T1u", "neither Raman nor infrared": "2A2u + 2Eu + T1g + 3T2u"}}, "structure": {"cell": {"a": 9.144}, "sites": [["Cu", "24d", 0, 0.25, 0.25], ["Sn", "4a", 0, 0, 0], ["O", "32f", 0.1394, 0.1394, 0.1394]], "relaxed_in": "r²SCAN", "starting_structure": "a calculated one from the Materials Project"}, "ground_state": {"method": "r²SCAN", "program": "dft", "energy_above_hull_meV_per_atom": 51, "magnetic_order": "antiferromagnetic"}, "notes_on_the_results": {"notes": ["The lines' areas aren't calculated. The DFT code gives a magnet's only in a GGA, and in PBEsol without a U this one has no gap, or almost none.", "A separate calculation of its harmonic spectrum, by frozen waves, found no imaginary mode at its own wavevectors.", "The remaining notes are on the crystal's structure and ground state.", "The crystal's relaxation began in space group R-3m with 15 atoms in the primitive cell, and ended within 0.03 Å of the higher symmetry of space group Fm-3m.", "In its magnetic order, a distortion shifts atoms by up to 0.08 Å, which is averaged out in the structure that is given.", "Without a U, the gap in r²SCAN of a compound with moments on an open d shell can be several times too narrow."]}, "run_times": {"this_property": ["r²SCAN finite-difference Γ-point phonons with their ground state (30 atoms, 96 k-points, spin-polarised): 22 min on 16 vCPUs (Intel Xeon).", "PBEsol single point (30 atoms, 36 k-points, spin-polarised): 41 s on 4 vCPUs (Intel Xeon).", "Together these used 6.0 vCPU-hours."]}}